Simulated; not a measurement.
{"formula": "Hf", "space_group": "P6_3/mmc", "property": "dilute substitutional solute", "of": {"solute": "Au"}, "method": {"name": "r²SCAN supercell, relaxed in a fixed cell and corrected for its strain", "program": "dft", "known_error": "In pure non-magnetic metals, plain r²SCAN missed 22 measured heats of solution by 0.13 eV on average and up to 0.5, 32 changes of volume by 0.6 Å³ and up to 3.8, with transition metals' the worst, and 18 bindings with a vacancy by 0.07 eV and up to 0.2, and all three heats at saturation were 0.3 to 0.7 eV too high."}, "notes": ["One atom of Au took the place of one of Hf in a supercell of 48 atoms that repeats every 10.1 Å, and the atoms were relaxed in the fixed cell.", "No site between the atoms was calculated. Each relaxation kept its starting symmetry, so a lower form with less would have been missed. Zero-point motion and the entropy of vibrations are left out.", "The values leave out spin–orbit coupling."], "caution": "The crystal's structure or ground state is in some doubt; see the notes after the results.", "values": {"replaces": "Hf", "heat_of_solution_from_its_element_eV": -0.48, "heat_of_solution_at_saturation_eV": 0.9, "change_of_volume_Å3_per_solute_atom": -7.5}, "structure": {"cell": {"a": 3.198, "c": 5.047}, "sites": [["Hf", "2c", "1/3", "2/3", 0.25]], "relaxed_in": "r²SCAN", "starting_structure": "a measured one from the Crystallography Open Database"}, "ground_state": {"method": "r²SCAN", "program": "dft", "energy_above_hull_meV_per_atom": 0, "magnetic_order": "none"}, "notes_on_the_results": {"notes": ["Its heat of solution is −0.48 eV, counted from fcc Au (space group Fm-3m), so dissolving it gives off heat. At saturation the heat is 0.90 eV, with a chemical potential, counted from the element at 0 K, of −1.38 eV for Au, in equilibrium with solid Hf₂Au from the Materials Project. The higher that is, the less dissolves.", "Relaxing moves the nearest atoms: 12 Hf by 0.03 Å inwards on average. By the cell's stress and the host's bulk modulus, each atom of Au would shrink the crystal by 7.5 Å³, or 34% of a mean atom's volume. For the fixed cell's strain, 0.01 eV has been taken off its energy there. No moment was put on the solute.", "The remaining notes are on the crystal's structure and ground state.", "Learned potentials relaxed some other structures of this formula and put them higher, and DFT didn't calculate them, so one may still be lower."]}, "run_times": {"this_property": ["Choice of a supercell: 3 s on 16 vCPUs (Intel Xeon).", "r²SCAN single point, 3 runs (2 atoms, 3,888 k-points): 6 to 7 s each on 4 vCPUs (AMD EPYC), summing to 20 s.", "r²SCAN single point (48 atoms, 162 k-points): 2.5 min on 16 vCPUs (AMD EPYC).", "r²SCAN relaxation in a fixed cell, 2 runs (48 atoms, 3×3×3 k-mesh): 78 s (4 steps) and 84 s (5 steps) on 16 vCPUs (AMD EPYC).", "Together these used 86 vCPU-minutes.", "Its runs, timed or not, include those on the perfect crystal, but not any shared ones behind its elements' energies and its competing phases."]}}